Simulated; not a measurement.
{"formula": "Sc6Mg5Bi", "space_group": "Cmmm", "property": "electric field gradients and quadrupole couplings", "method": {"name": "r²SCAN", "program": "dft", "known_error": "In our tests on 74 crystals, none a known magnet or with a U, 83 quadrupole couplings lay typically 10% from the measured ones, but small ones can be far off, and in four salts with nearly degenerate d orbitals Fe's Mössbauer splittings were mostly 1.6 to 3 times too large."}, "notes": ["The gradients are for atoms at rest. Vzz is the tensor's principal value of largest size. A coupling is the size of eQVzz/h, for the isotope's tabulated quadrupole moment Q (Stone, IAEA, INDC(NDS)-0833, 2021, and for Bi arXiv:2503.19488). A site's number counts its element's sites in the structure's order. The gradients are calculated with harder PAW data than usual, which can change the gradients at elements other than Bi by about a tenth.", "Spin–orbit coupling is left out, which can move the gradients at and beside Bi. In our tests it moved some heavy elements' by next to nothing, and Bi's in Bi₂Se₃ by over half.", "The gradients are those of the magnetic state, whose order, uneven filling of the orbitals or slight distortion can give a site a gradient or an asymmetry that the structure's symmetry forbids. Where it makes a site's atoms differ, the largest is given. An NQR line leaves out the hyperfine field of that order, which would split it."], "caution": "The crystal's structure or ground state is in some doubt; see the notes after the results.", "values": {"sites": {"Sc1": {"Vzz_1e21_V_per_m2": 1.06, "asymmetry": 0.32, "isotope": "45Sc", "quadrupole_coupling_size_MHz": 5.65, "highest_NQR_line_MHz": 1.2}, "Sc2": {"Vzz_1e21_V_per_m2": 1.04, "asymmetry": 0.25, "isotope": "45Sc", "quadrupole_coupling_size_MHz": 5.52, "highest_NQR_line_MHz": 1.18}, "Mg1": {"Vzz_1e21_V_per_m2": 2.15, "asymmetry": 0.02, "isotope": "25Mg", "quadrupole_coupling_size_MHz": 10.3, "highest_NQR_line_MHz": 3.1}, "Mg2": {"Vzz_1e21_V_per_m2": 0.14, "asymmetry": 0.53, "isotope": "25Mg", "quadrupole_coupling_size_MHz": 0.657, "highest_NQR_line_MHz": 0.188}, "Mg3": {"Vzz_1e21_V_per_m2": -0.72, "asymmetry": 0.76, "isotope": "25Mg", "quadrupole_coupling_size_MHz": 3.48, "highest_NQR_line_MHz": 0.959}, "Bi": {"Vzz_1e21_V_per_m2": -5.71, "asymmetry": 0.14, "Vzz_axis": "at 39° to its shortest bond (to Sc)", "isotope": "209Bi", "quadrupole_coupling_size_MHz": 58.3, "highest_NQR_line_MHz": 9.7}}}, "structure": {"cell": {"a": 5.162, "b": 15.501, "c": 6.96}, "sites": [["Sc", "4k", 0, 0, 0.2486], ["Sc", "8n", 0, 0.3313, 0.2434], ["Mg", "2b", 0.5, 0, 0], ["Mg", "4i", 0, 0.1641, 0], ["Mg", "4j", 0, 0.1736, 0.5], ["Bi", "2c", 0.5, 0, 0.5]], "relaxed_in": "r²SCAN", "starting_structure": "a calculated one from the Alexandria database"}, "ground_state": {"method": "r²SCAN", "program": "dft", "energy_above_hull_meV_per_atom": 34, "magnetic_order": "antiferromagnetic"}, "notes_on_the_results": {"notes": ["By Löwdin's projections, Bi's p orbital along the axis of Vzz holds 1.40 electrons, and the two across it 1.39 each on average. These counts move charge from anions to cations, so they compare only between sites with like neighbours, and to about 0.03 electron. In our tests an imbalance of under 0.2 electron followed the gradient poorly.", "At Sc1, Sc2, Mg1, Mg2 and Mg3, a coarser mesh of k-points may change the gradient by up to a quarter, or by 0.04 × 10²¹ V/m² where it is small.", "The remaining notes are on the crystal's structure and ground state.", "DFT often gives a metal weak moments that the real one lacks, so this one's may not be real.", "In its magnetic order, a distortion strains the crystal by up to 1.6% and shifts atoms by up to 0.03 Å, which is averaged out in the structure that is given."]}, "run_times": {"this_property": ["r²SCAN single point with electric field gradients, 2 runs (24 atoms, spin-polarised, 800 eV cutoff): 2.6 min (160 k-points) and 16 min (350 k-points) on 16 vCPUs (AMD EPYC).", "r²SCAN single point (24 atoms, 192 k-points, spin-polarised): 1.9 min on 16 vCPUs (AMD EPYC).", "Together these used 5.6 vCPU-hours."]}}